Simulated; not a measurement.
{"formula": "BeZnSi2P4", "space_group": "I-4", "property": "lattice thermal conductivity", "of": {"temperature_K": 300}, "method": {"name": "the phonons' Boltzmann equation with three-phonon, four-phonon and isotope scattering, and wave-like tunnelling between branches, on forces from r²SCAN", "program": "The DFT code, phono3py 4.13 and FourPhonon 1.3, with our own scripts for the force constants", "known_error": "In our test of r²SCAN near 300 K on 44 crystals that are bonded in three dimensions, it lay typically 13% above single crystals' measured values and 50% above polycrystals', and one in ten was off by a factor of 2."}, "notes": ["Be and Zn are ordered here on sites with like surroundings, over which a real sample may mix them at random. The conductivity is the ordered model's. Scattering by disorder is left out, so the disordered alloy's may be several times lower, above all where it mixes unlike masses.", "The conductivity is a mean over directions, for the perfect lattice as it is at 0 K, whether or not that survives to this temperature.", "The force constants were fitted to the forces in 178 randomly displaced supercells, with Born charges found by perturbation theory with r²SCAN.", "The strongest bonds set the cubic forces' share, which says little of a loosely held atom.", "The carriers' medians are weighted by the heat that each mode carries, and that of the free path needn't be the product of the other two. These medians follow whichever modes still carry the heat, so more scattering can raise them.", "Branches are counted from the lowest at each wavevector.", "The phonons' mesh has 1,210 wavevectors, and a listed mode's share of the heat is that of all its equivalent wavevectors together. The modes nearest Γ also stand for the longer waves that the mesh misses, so their shares, and those of the lowest frequencies, depend on the mesh.", "The grains' walls are taken to scatter every phonon. The values by axis within one grain have the bulk crystal's tunnelling.", "An element's sites are numbered in the order in which the structure lists them.", "Wavevectors q are in the reciprocal axes of the conventional cell.", "The remaining notes are on the crystal's structure and ground state.", "The gap in r²SCAN is typically 20 to 30% too narrow, by our tests."], "structure": {"cell": {"a": 5.242, "c": 10.356}, "sites": [["Be", "2a", 0, 0, 0], ["Zn", "2c", 0, 0.5, 0.25], ["Si", "2b", 0, 0, 0.5], ["Si", "2d", 0, 0.5, 0.75], ["P", "8g", 0.2372, 0.2519, 0.8803]], "relaxed_in": "r²SCAN", "starting_structure": "a calculated one from the Open Quantum Materials Database"}, "values": {"conductivity_W_per_m_K": 39, "conductivity_by_axis_W_per_m_K": {"a": 40, "b": 40, "c": 38}, "isotopically_pure_conductivity_W_per_m_K": 42, "conductivity_in_100_nm_grains_W_per_m_K": 11, "conductivity_by_axis_within_one_100_nm_grain_W_per_m_K": {"a": 12, "b": 12, "c": 9.4}, "frequency_below_which_heat_is_carried_in_100_nm_grains_cm-1": {"50%": 103, "90%": 246}, "percent_of_heat_by_the_lowest_three_branches_in_100_nm_grains": 60, "lattice_thermal_diffusivity_mm2_per_s": 21, "isochoric_heat_capacity_MJ_per_m3_K": 1.85, "heat_carriers": {"median_free_path_nm": 500, "median_speed_km_per_s": 3.9, "median_lifetime_ps": 100, "percent_of_heat_capacity_that_carries_half_the_heat": 0.54}, "frequency_below_which_heat_is_carried_cm-1": {"50%": 64, "90%": 167}, "percent_of_heat_by_frequency_cm-1": {"0 to 50": 36, "50 to 75": 25, "75 to 100": 21, "100 to 125": 5, "125 to 150": 1, "150 to 175": 3, "175 to 200": 2, "200 to 225": 2, "over 225": 4}, "percent_of_heat_by_branch": {"1": 41, "2": 27, "3": 19, "4": 1, "5": 2, "6": 2, "7 to 24": 8}, "modes_that_carry_the_most_heat": [{"branch": 1, "at": "q = (1/11, 0, 1/5)", "equivalent_wavevectors": 8, "frequency_cm-1": 33, "speed_km_per_s": 3.8, "lifetime_ps": 620, "percent_of_heat": 7.0}, {"branch": 3, "at": "q = (1/11, 0, 0)", "equivalent_wavevectors": 4, "frequency_cm-1": 42, "speed_km_per_s": 7.2, "lifetime_ps": 220, "percent_of_heat": 4.9}, {"branch": 1, "at": "q = (1/11, 1/11, 0)", "equivalent_wavevectors": 4, "frequency_cm-1": 32, "speed_km_per_s": 3.9, "lifetime_ps": 810, "percent_of_heat": 4.5}, {"branch": 3, "at": "q = (1/11, 0, 1/5)", "equivalent_wavevectors": 8, "frequency_cm-1": 68, "speed_km_per_s": 7.2, "lifetime_ps": 87, "percent_of_heat": 3.6}, {"branch": 2, "at": "q = (1/11, 0, 0)", "equivalent_wavevectors": 4, "frequency_cm-1": 30, "speed_km_per_s": 5.1, "lifetime_ps": 270, "percent_of_heat": 3.0}, {"branch": 1, "at": "q = (1/11, 0, 0)", "equivalent_wavevectors": 4, "frequency_cm-1": 29, "speed_km_per_s": 5.0, "lifetime_ps": 280, "percent_of_heat": 3.0}, {"branch": 2, "at": "q = (1/11, 0, 1/5)", "equivalent_wavevectors": 8, "frequency_cm-1": 44, "speed_km_per_s": 5.0, "lifetime_ps": 120, "percent_of_heat": 2.4}, {"branch": 2, "at": "q = (1/11, 1/11, 1/5)", "equivalent_wavevectors": 8, "frequency_cm-1": 44, "speed_km_per_s": 4.0, "lifetime_ps": 210, "percent_of_heat": 2.3}], "heat_capacity_weighted_anharmonic_linewidth_percent_of_frequency": 0.37, "cubic_forces_at_classical_thermal_displacements_percent_of_harmonic": 14, "four_phonon_percent_of_heat_carrying_phonons_scattering": 5, "tunnelling_percent_of_conductivity": 0}, "ground_state": {"method": "r²SCAN", "program": "dft", "energy_above_hull_meV_per_atom": 10, "magnetic_order": "none"}, "notes_on_the_results": {"notes": ["The conductivity would be 5% higher without four-phonon scattering, and 1% lower in the relaxation-time approximation.", "Our own correction for the longest sound waves, which phono3py's mesh samples poorly, gives 16% of the conductivity.", "By the fitted force constants, the lowest optical mode at Γ is 142 cm⁻¹, moving the atoms mostly perpendicular to c, with 46% of its kinetic energy on Zn, 36% on P and 13% on Si (13% on Si1); and the lowest mode of the waves that double the cell, at q = (1/2, 1/2, 0), is 98 cm⁻¹, moving the atoms mostly perpendicular to c, with 63% of its kinetic energy on Zn and 28% on P.", "A separate calculation of its harmonic spectrum, by frozen waves, found no imaginary mode at its own wavevectors."]}, "run_times": {"this_property": ["Drawing of randomly displaced supercells: 2 s on 4 vCPUs (AMD EPYC).", "r²SCAN single point, 78 runs: from 6 s (24 atoms, 32 k-points) to 22 s (40 atoms, 12 k-points) on 16 vCPUs, summing to 12 min.", "r²SCAN single point, 104 runs: from 9 s (24 atoms, 16 k-points) to 24 s (40 atoms, 9 k-points) on 4 vCPUs (AMD EPYC), summing to 25 min.", "r²SCAN DFPT permittivity and Born charges with their ground state (8 atoms, 5×5×5 k-mesh, further k-points of its own for the field's response): 10 s on 16 vCPUs (AMD EPYC).", "phono3py and FourPhonon, phonon Boltzmann transport with three-phonon scattering and randomly sampled four-phonon processes, after a fit of force constants to given forces (8 atoms, 1,210 three-phonon q-points): 4.2 min on 16 vCPUs (AMD EPYC).", "Together these used 5.9 vCPU-hours."]}}